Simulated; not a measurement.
{"formula": "KCuRhBr6", "space_group": "C2", "property": "relaxed structure and formation energy", "method": {"name": "r²SCAN+U+rVV10 (U = 3 eV on Cu)", "program": "dft", "known_error": "On oxides, oxysalts and halides of mono- and divalent Cu in our tests, each left out of the fit of its elements' energies, it missed measured formation enthalpies by 0.02 eV per atom on average. Its competing phases and elements may have used any of our builds. Put on one zero, their energies agreed within 0.13 meV per atom in nine of ten, but about one magnetic run in fifty ended in another state."}, "notes": ["A learned potential took the relaxation's first steps, and DFT finished it. No distortion of lower symmetry was looked for, except any that an order of spins or orbitals brings, so the crystal may be unstable against one.", "The hull is built from a list of measured and predicted phases of these elements, in the same method. Most of those were relaxed by a learned potential and then loosely by DFT, which in a few left the potential's cell as it was.", "The energies of the metals with a U, and of O₂, F₂ and Cl₂, each have a shift that is fitted to measured formation enthalpies.", "A label such as Br1 counts that element's sites, in the structure's order.", "The formation energy is relative to bcc K, Cu's fitted energy, fcc Rh and solid Br₂.", "Our list of phases has no other structure of this formula, so none was compared.", "In our tests on five chlorides and bromides, the gap in r²SCAN with a U was up to 1.5 eV too narrow.", "r²SCAN+U+rVV10 can choose the wrong magnetic order, or give one to a crystal that really has none.", "Where Cu is beyond divalent, the gap and the moments can be false: r²SCAN with a U gave both to LaCuO₃, whose films are paramagnetic metals (Wang et al., arXiv:2504.07369, 2025).", "With a U, an order of the d orbitals can distort a crystal far more than it really does."], "caution": "Some of these results are doubtful; see the notes after them.", "values": {"formation_energy_eV_per_atom": -0.783, "energy_above_hull_meV_per_atom": 59, "band_gap_eV": 0.56, "gap_is_direct": true, "least_direct_gap_eV": 0.56, "density_g_per_cm3": 4.3, "volume_Å3_per_atom": 29.39, "magnetic_order": "ferromagnetic", "kind_of_order_is_decided_in_this_method": false, "net_moment_μB_per_formula_unit": 1.0, "dimensions_of_bonding": 3, "is_polar": true, "nearest_neighbours_Å": {"Cu–Br": 2.47, "Rh–Br": 2.48, "K–Br": 3.2}, "neighbours": {"K": "6 Br (2 at 3.20, 2 at 3.21 and 2 at 3.22 Å) [KBr₆ octahedron, angles 77 to 111°]", "Cu": "6 Br (2 at 2.47, 2 at 2.48 and 2 at 2.79 Å) [CuBr₆ octahedron, uneven bonds, angles 80 to 96°]", "Rh": "6 Br (4 at 2.48 and 2 at 2.50 Å) [RhBr₆ octahedron, angles 84 to 98°]", "Br1": "1 Cu at 2.47 Å, 1 Rh at 2.50 Å (Cu–Br–Rh 96°) and 1 K at 3.20 Å", "Br2": "1 Rh at 2.48 Å, 1 Cu at 2.79 Å (Rh–Br–Cu 93°) and 1 K at 3.21 Å", "Br3": "1 Cu at 2.48 Å, 1 Rh at 2.48 Å (Cu–Br–Rh 101°) and 1 K at 3.22 Å"}, "shortest_distances_of_other_pairs_Å": {"Cu–Rh": 3.68}, "lowest_mixture_of_other_formulas": [{"formula": "KCuBr3", "space_group": "P2_1/c", "share_of_atoms": 0.556, "formation_energy_eV_per_atom": -1.066, "structure_is_by_analogy": true}, {"formula": "RhBr3", "space_group": "C2/m", "share_of_atoms": 0.444, "formation_energy_eV_per_atom": -0.563, "structure_is_from": "the Materials Project"}], "energy_above_that_mixture_meV_per_atom": 59}, "structure": {"cell": {"a": 6.705, "b": 11.036, "c": 7.154, "beta": 92.29}, "sites": [["K", "2a", 0, 0, 0], ["Cu", "2b", 0, 0.6803, 0.5], ["Rh", "2b", 0, 0.3466, 0.5], ["Br", "4c", 0.1306, 0.5153, 0.7032], ["Br", "4c", 0.1641, 0.1988, 0.7162], ["Br", "4c", 0.1922, 0.8355, 0.6812]], "relaxed_in": "r²SCAN+U+rVV10 (U = 3 eV on Cu)", "before_relaxation": {"source": "a calculated one from the Alexandria database", "space_group": "P312", "cell": {"a": 6.672, "c": 7.404}, "sites": [["K", "1a", 0, 0, 0], ["Cu", "1d", "1/3", "2/3", 0.5], ["Rh", "1f", "2/3", "1/3", 0.5], ["Br", "6l", 0.3731, 0.0108, 0.6934]]}}, "notes_on_the_results": {"notes": ["Another state ties with parallel spins, which are shown by convention.", "The lowest orders that were compared lie within 1 meV per magnetic atom of each other, so in this method the crystal would order only below about 10 K, if at all, unless other pairs of spins couple more strongly.", "The crystal's relaxation began in space group P312 with 9 atoms in the primitive cell, and didn't keep that symmetry.", "Through its 6 Br, Cu shares edges with 3 Rh. Through its 6 Br, Rh shares edges with 3 Cu. That count leaves out K.", "The magnetic order is undecided, since the lowest states are too close to rank with confidence.", "The gap depends on the order: in r²SCAN+U+rVV10 and on the same k-points, another state, with opposed spins and no net moment, has a gap that is 0.08 eV wider.", "Occupations of the d shells' natural orbitals, out of 1 for each spin, with U = 3 eV on Cu: Cu, majority 1.00 × 5 and minority 1.00 × 4, 0.54.", "The electrons with a U may settle in several states, and this is the lowest that a search found in this cell. The orbitals with a U have less symmetry than the starting structure, and the atoms were free to follow.", "The band gap is direct, at the zone-boundary point k = (0, 1, 0.5). Both edges of the gap belong to the minority spin. Here k is in the reciprocal axes of the conventional cell."]}, "run_times": {"relaxation_and_ground_state": ["The learned potential PET-MAD, first guess at the structure, which DFT may not use (9 atoms): 14 s on 4 vCPUs (AMD EPYC).", "r²SCAN+U+rVV10 single point (9 atoms, 48 k-points, spin-polarised): 45 s on 4 vCPUs (Intel Xeon).", "r²SCAN+U+rVV10 search for the lowest filling of the orbitals, 3 runs (9 atoms, 12 k-points, spin-polarised, light settings): 27 s to 3.4 min each on 4 vCPUs (Intel Xeon), summing to 4.3 min.", "r²SCAN+U+rVV10 single point, 13 runs (9 atoms): from 15 s (48 k-points, light settings) to 52 s (48 k-points, spin-polarised) on 4 vCPUs (Intel Xeon), summing to 7.2 min.", "r²SCAN+U+rVV10 single point, 9 runs (spin-polarised): from 18 s (18 atoms, 24 k-points, light settings) to 59 s (18 atoms, 96 k-points) on 16 vCPUs (Intel Xeon), summing to 3.9 min.", "r²SCAN+U+rVV10 relaxation, 3 runs (9 atoms, spin-polarised): from 26 s (81 k-points, 6 steps) to 36 s (72 k-points, 8 steps) on 16 vCPUs (Intel Xeon), summing to 98 s.", "r²SCAN+U+rVV10 single point with band energies, 2 runs (9 atoms, 192 k-points, spin-polarised): 24 s (bands at 27 k-points) and 42 s (bands at 147 k-points) on 16 vCPUs (Intel Xeon).", "Together these used 2.6 vCPU-hours."]}}